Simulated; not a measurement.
{"formula": "La6ZnSb2", "space_group": "P-62m", "property": "orbital make-up of the electronic states", "method": {"name": "r²SCAN+rVV10, with Löwdin's projections of the states", "program": "our DFT code", "known_error": "In our tests on 61 crystals, our DFT code and VASP agreed within 0.05 eV on a centre and 1 point on a share nine times in ten, but another choice of orbitals often changes a share by 10 to 60% of itself, and typically moves a centre by 0.1 eV, or by 0.3 for an early metal's d and 0.7 for a metal's p."}, "notes": ["Our DFT code projects the states on free atoms' orbitals, made orthogonal by Löwdin's method, and our own script averages over energy, so counts and shares are approximate.", "A shell's centre is the mean energy of the middle 80% of its filled states, over all its element's atoms, and its marks are the means around their 10% and 90% points. Its count includes its share of the bonds, so a formally empty shell has one too.", "In our tests against measurement (in arXiv:1505.05245 and arXiv:2007.11150), r²SCAN put the d states of Zn and Cd 1.6 to 3.2 eV too high.", "Energies are from the Fermi level, and states are counted down to −12 eV, or −17 for La 5d, Zn 3d, Sb 5s and Sb 5p. A shell may have gaps between its marks, so its centre is a mean and needn't be a level. Weight in a distant band can pull a mark far out, and the centre too.", "Densities of states are of both spins, and are converged to about 5%, except beside narrow peaks and in dips. Those at the Fermi level are averaged over about 0.1 eV, so beside a steep edge they take in its tail.", "The rest of the states lies in shells that aren't named, such as most elements' outer s, or in no orbital, as between the atoms. Most metals' empty p shells aren't projected on, so their neighbours' counts and shares take in part of that weight.", "The d shell of La is wide enough to take in part of the neighbours' states, so its weight in the filled states and at the Fermi level can be too high.", "The f shell of La is empty in the free atom, so its count is mixed in from other states, and its weight in the filled states and at the Fermi level depends much on the projection.", "These states are calculated without spin–orbit coupling, which would split Sb 5p.", "The remaining notes are on the crystal's structure and ground state.", "r²SCAN+rVV10 can give a metal moments that are too large, or that the real one lacks, and can choose the wrong order."], "structure": {"cell": {"a": 8.646, "c": 4.518}, "sites": [["La", "3f", 0.4191, 0, 0], ["La", "3g", 0.758, 0, 0.5], ["Zn", "1a", 0, 0, 0], ["Sb", "2d", "1/3", "2/3", 0.5]], "relaxed_in": "r²SCAN+rVV10", "starting_structure": "a calculated one from the Alexandria database"}, "values": {"filled_shells": {"La 5d": {"electrons_per_atom": 2.3, "centre_eV": -1.48, "lower_mark_eV": -4.5, "upper_mark_eV": -0.3}, "La 4f": {"electrons_per_atom": 0.1, "centre_eV": -1.18, "lower_mark_eV": -3.5, "upper_mark_eV": -0.2}, "Zn 3d": {"electrons_per_atom": 9.9, "centre_eV": -6.95, "lower_mark_eV": -7.0, "upper_mark_eV": -6.9}, "Sb 5s": {"electrons_per_atom": 1.5, "centre_eV": -9.35, "lower_mark_eV": -9.6, "upper_mark_eV": -9.0}, "Sb 5p": {"electrons_per_atom": 3.7, "centre_eV": -2.68, "lower_mark_eV": -3.4, "upper_mark_eV": -1.6}}, "states_at_the_fermi_level_per_eV_per_atom": 0.59, "mean_states_per_eV_per_atom_in_ranges_from_the_fermi_level": {"−1.5 to 0 eV": 0.83, "−0.3 to 0 eV": 0.56, "0 to 0.3 eV": 0.99, "0 to 1.5 eV": 1.26}, "shares_at_the_fermi_level_percent": {"La 5d": 72, "La 4f": 8, "Sb 5p": 6, "the rest": 14}, "states_at_the_fermi_level_per_eV_per_atom_of_its_element": {"La 5d": 0.64, "La 4f": 0.07, "Zn 3d": 0.015, "Sb 5s": 0.007, "Sb 5p": 0.15}}, "ground_state": {"method": "r²SCAN+rVV10", "program": "our DFT code", "energy_above_hull_meV_per_atom": 25, "magnetic_order": "ferromagnetic"}, "notes_on_the_results": {"notes": ["Within 1.5 eV of the Fermi level the density of states, per eV and atom and averaged over about 0.1 eV, is highest (2.61) at the upper end of that range. Within 1.5 eV of the Fermi level it is lowest (0.34) at the lower end of that range."]}, "run_times": {"this_property": ["Our DFT code, r²SCAN+rVV10 single point with density of states, 2 runs (9 atoms, 200 k-points, 1,215-point k-mesh for the density of states, spin-polarised): 97 s to 2.4 min each on 16 vCPUs (AMD EPYC)."]}}